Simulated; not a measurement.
{"formula": "Na2FeF6", "space_group": "I4/mmm", "property": "band gap", "method": {"name": "HSE06, without phonons or spin–orbit coupling", "program": "dft", "known_error": "In our tests on 44 magnetic insulators of 3d metals, HSE06 missed the measured gap, mostly an edge of absorption, by 0.7 eV on average, and was usually too wide."}, "notes": ["The least direct gap is taken within one spin.", "HSE06 can hold up moments and open a false gap in a compound that is really a metal, as many with one d electron or a mixed valence are.", "Coordinates of k are in the reciprocal axes of the conventional cell.", "The remaining notes are on the crystal's structure and ground state.", "r²SCAN+U can choose the wrong magnetic order, or give one to a crystal that really has none."], "caution": "The crystal's structure or ground state is in some doubt; see the notes after the results.", "structure": {"cell": {"a": 5.617, "c": 7.061}, "sites": [["Na", "4d", 0, 0.5, 0.25], ["Fe", "2a", 0, 0, 0], ["F", "4e", 0, 0, 0.2477], ["F", "8h", 0.2355, 0.2355, 0]], "relaxed_in": "r²SCAN+U (U = 2.5 eV on Fe)", "starting_structure": "a calculated one from the Open Quantum Materials Database"}, "values": {"band_gap_eV": 1.79, "gap_type": "indirect, but nearly direct", "valence_top_at": "Γ", "conduction_bottom_at": "zone-boundary point k = (0, 0, 1)", "least_direct_gap_eV": 1.81, "least_direct_gap_at": "zone-boundary point k = (0, 0, 1)", "sizes_of_the_largest_moments_within_atomic_spheres_μB": {"Fe": 3.23}}, "ground_state": {"method": "r²SCAN+U", "program": "dft", "energy_above_hull_meV_per_atom": 81, "band_gap_eV": 0.29, "magnetic_order": "ferromagnetic", "kind_of_order_is_decided_in_this_method": false}, "notes_on_the_results": {"notes": ["Both edges belong to the majority spin.", "The remaining notes are on the crystal's structure and ground state.", "Another structure of this formula, one built by analogy with a form of Li₂FeF₆, in space group C2, lies 79 meV per atom below the crystal.", "The magnetic order is undecided, since the lowest states are too close to rank with confidence.", "The gap depends on the order: in r²SCAN+U and on the same k-points, another state, with opposed spins and no net moment, has a gap that is 0.46 eV wider."]}, "run_times": {"this_property": ["HSE06 single point with band energies, 2 runs (9 atoms, 75 k-points, bands at 3 k-points, spin-polarised): 14 to 16 s each on 16 vCPUs (AMD EPYC)."]}}